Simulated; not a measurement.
{"formula": "La2Rh4AuGe3", "space_group": "P-4m2", "property": "optical response and colour of a metal", "method": {"name": "r²SCAN", "program": "dft", "known_error": "In our tests on 21 metals, its reflectance near 633 nm missed the measured one by 4 percentage points in the median, but by 19 to 28 in copper, TiN and AuAl₂, and in an earlier test by 38 in VN."}, "notes": ["The spectrum is that of independent particles, without local fields or spin–orbit coupling. The free electrons' damping isn't calculated, but taken as 0.1 eV. The transitions between bands are smeared by 0.1 eV, and their lifetimes, which would smooth peaks and dips, are left out.", "A reflectance is a flat surface's at normal incidence, and the colour is that of its mirror reflection in daylight. They and ε are means over polarisations. The film is free-standing and has that mean ε, and the sunlight is AM1.5G. The sphere is far smaller than the wavelength, and a value for a range is a mean over photon energy.", "r²SCAN misplaces the f levels of La, so the transitions from or to them are unreliable.", "The lowest plasmon is taken as the first energy at which ε₁ rises through zero with an ε₂ under 2, or under 5 if that zero is sharp. The strongest peak of energy loss can lie far higher. Over 8 eV ε₁ often grazes zero, so the plasmon can be many eV wide, and another zero could have counted. Its energy hasn't been tested against measurement."], "values": {"unscreened_plasma_energy_of_free_electrons_eV": 3.52, "least_unscreened_plasma_energy_over_polarisations_eV": 2.14, "polarisation_of_plasmon_and_onset": "across c", "lowest_plasmon_eV": 13.38, "interband_onset_eV": null, "reflectance_percent": {"450 nm": 49, "550 nm": 51, "633 nm": 52, "650 nm": 52}, "permittivity_at_633_nm": {"ε1": -0.22, "ε2": 18}, "interband_ε2": {"0.5 eV": 71, "0.75 eV": 44, "1 eV": 37, "1.25 eV": 30, "1.5 eV": 23, "2 eV": 18, "3 eV": 13, "5 eV": 7.9}, "plasmonic_quality_−ε1/ε2_at_633_nm": 0.01, "colour_CIELAB": {"L*": 77, "a*": 0, "b*": 2, "C*": 2}, "sunlight_absorbed_by_an_opaque_piece_percent": 43, "daylight_through_a_10_nm_film_percent": 26, "width_of_hyperbolic_range_eV": 0.0, "absorption_of_a_small_sphere_in_water_um2_per_um3": {"400 to 700 nm": 17, "700 to 1350 nm": 5.7}, "mean_interband_ε2_from_800_to_2500_nm": 38}, "structure": {"cell": {"a": 4.243, "c": 10.559}, "sites": [["La", "2g", 0, 0.5, 0.2558], ["Rh", "1a", 0, 0, 0], ["Rh", "1b", 0.5, 0.5, 0], ["Rh", "2g", 0, 0.5, 0.6507], ["Au", "1c", 0.5, 0.5, 0.5], ["Ge", "1d", 0, 0, 0.5], ["Ge", "2g", 0, 0.5, 0.8794]], "relaxed_in": "r²SCAN", "starting_structure": "a calculated one from the Alexandria database"}, "ground_state": {"method": "r²SCAN", "program": "dft", "energy_above_hull_meV_per_atom": 87, "magnetic_order": "none"}, "notes_on_the_results": {"notes": ["The free electrons' plasma energy is 3.52 eV (4.0 across c and 2.1 along c). The plasmon is given for light polarised across c, where the crystal conducts best. That polarisation's ε₁ first rises through zero at 3.93 eV, but with an ε₂ of 7.8 that is too damped to count as a plasmon. The lowest zero that is sharp, or has little loss, is the plasmon at 13.38 eV.", "For light polarised across c, the ε₂ of the transitions between bands is already over 1 at 0.3 eV, the lowest energy that is looked at, so no onset is given. A clear window, in which it stays under 1 just above the plasmon, is looked for only where the plasmon lies under 5 eV.", "At 633 nm, depending on the polarisation, it reflects 53% across c and 50% along c, a contrast of 4 points by the unrounded values.", "The absorption of a small sphere of it in water has no strong, clear peak between 0.5 and 5 eV, but rises to 51 μm² per μm³ by 5 eV. The sphere's plasmon needs ε₁ near −3.5 and a small ε₂.", "From 5.11 eV to 5.93 eV, ε₁ is negative for one polarisation and positive for another, and that is the widest of several such stretches. But to count as hyperbolic it has to be larger in size than ε₂ in both, and no such range is 0.05 eV wide. Within that stretch it comes nearest at 5.19 eV, where ε is 0.64 + 7.5i across c and −0.87 + 9.4i along c."]}, "run_times": {"this_property": ["r²SCAN single point with independent-particle optics (10 atoms, 294 k-points, 147-point k-mesh for the optics, 179 bands, k·p interpolation between the k-points): 3.1 min on 4 vCPUs (Intel Xeon)."]}}